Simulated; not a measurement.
{"film": "Al3Sc", "face": "Al₃Sc(111)", "precursor": "Sc(acac)3", "co_reactants": ["AlH3(N(CH3)3)"], "abbreviations": {"Hacac": "acetylacetone (enol), C5H8O2", "acac": "acetylacetonate, C5H7O2"}, "about": "A calculated cycle of thermal atomic layer deposition (ALD), in growth on one face of the film itself, so it says nothing of nucleation on another material. Its values are calculated, and use a measurement only where they say so. The precursor and the process may never have been tried, and volatility wasn't calculated. * marks an adsorbed species, (g) a gas and (s) a solid. Formulas show which atoms are joined, and no multiple bonds.", "caveat": "In rev-vdW-DF2's tests of this slab with Cl, CO and an adatom, a finer k-mesh than the energies' moved an energy of adsorption by up to 0.03 eV (2.3%), a wider cell (where the site was the same) by 0.04 eV (2.8%), and more held layers by 0.11 eV (7.6%), where the percentages are of those energies' mean size.", "series": ["Thermal ALD on Al₃Sc(111) with AlH3(N(CH3)3), in which the metal's precursor changes", "Thermal ALD on Al₃Sc(111) from Sc(acac)3, in which the co-reactant changes", "Thermal ALD from Sc(acac)3 and AlH3(N(CH3)3), in which the film or its face changes"], "conditions": "Sc(acac)3 at 10 Pa for 2 s, then AlH3(N(CH3)3) at 100 Pa for 10 s, each followed by 5 s in vacuum.", "method": {"slab": "The slab was cut from the crystal at rev-vdW-DF2's lattice (a = 4.094 Å), and is 7.3 Å thick, with its lowest 50% of atoms held and Al and Sc outermost. In rev-vdW-DF2 it had the lowest surface energy of 9 endings of 5 low-index faces that aren't polar, each in its smallest cell, at chemical potentials midway between those of the film's equilibria with its two neighbouring solids.", "dft": "Plane-wave PAW DFT in our DFT code. Each adsorbed fragment and each step was calculated alone on a slab about 11 to 14 Å wide. Learned potentials proposed poses and paths, and rev-vdW-DF2 gave the structures and the adsorbates' harmonic vibrations. r²SCAN+rVV10, optB88-vdW and RPBE are single points on those. optB88-vdW is close kin to rev-vdW-DF2, so their agreement shows little. RPBE has no dispersion, and can leave a molecule unbound on those structures, which acts as a false barrier to its landing, so its kinetics means little for bulky precursors.", "network": "The steps were listed by rule: the loss of each ligand, the scissions of small fragments, chosen transfers of H and of ligands, and the ways to volatile products. A step outside that list may be faster. A metal complex or silane that any of our cycles doses is taken only in the pose in which it lands, even where a step makes it on the face. Some have a form that is lower by 0.2 to about 2 eV, so such a step can be far too slow. A larger ligand breaks down only by the one or two routes that a rough search with the learned potential PET-MAD found easiest, and takes H in one order. That choice matters: for one Ru precursor, adding other cycles' carbon fragments cut the growth 7 to 600 times, and the precursor's own deposition thousands of times. The co-reactant by itself runs on all this cycle's steps, which depend on the precursor's ligands, so its own deposit, and whether growth counts as self-limited, can differ greatly between cycles on one face.", "rates": "Harmonic transition-state theory, on the adsorbates' own modes less a saddle's lowest, with those under 50 cm⁻¹ raised to that, and ideal gases with their full entropy. There's no tunnelling, and equivalent paths count once. Diffusion and a molecule's landing in its adsorbed state are assumed to have no barrier. An atom joins or leaves a solid, with no barrier, as a bare adatom. On a flat face a lone one usually lies well above the solid, so the last ligand may leave more easily at a real step or island. A metal atom can also do so with one of the face's O, as at a kink, and in a further run with one halogen. Either can give etching, which may or may not be real. Where DFT's layers of a compound film's own elements, or of Al or Zn, gather into islands, atoms also pass straight between those and the solids, which can speed etching as well as growth, though a step's values are a lone adatom's. Other atoms first have to leave theirs.", "simulation": "Our own mean-field rate equations, with 15 sites a nm² and nothing fitted to measurements, ran from the clean face for up to 100 cycles. Residues can go on building up for thousands, so even a growth that isn't marked as still changing may later fall, or stop. By-products never return, one with a metal, Si or B but no C or H leaves no faster than its vapour pressure in that functional allows (where it isn't also a reactant, and the calculated solids and 100 Pa of O2 can make it up; RPBE's is often many powers of ten above the others', and can give false etching), and the face keeps its structure. In a cycle, residues stay on top and block the face, and a solid that their chemical potentials favour is only noted. The precursor was also run by itself, on the steps that all its cycles on this face share, and once more with its metal's carbides, nitrides, oxides and phosphides free to grow and one atomic layer of the film within reach. Any carbon of its own can also become graphite, with no barrier, in a third such run, and in no other. In those three its own O, and its N except on a nitride, are crowded as its other fragments are. No other solid has a surface of its own, so the model can miss the growth of an oxide that ends a real window. The cycles ended sooner only where they repeated exactly, or were very slow to integrate. Any others are marked as still changing if their deposit varied by over 5% plus 0.005 atoms a nm² in the last 30, unless they swing. A swing's mean can depend on the time steps. The metal and each calculated compound of the film's two elements can grow, with no barrier to nucleation or to mixing, though a bare metal atom reaches a compound only through its pure solid, and one atomic layer of the earlier film can react in each cycle, or in the whole of a reactant's run by itself. Many windows rest on that depth. Bare foreign adatoms that are under 1e-20 a site name no solid, unless the face also holds islands of them, or bare carbon chains.", "crowding": "A fragment's binding weakens as in DFT's layers of it, or of one with the same two or more atoms other than H, and steeply beyond the densest, which a small cell can make too sharp for a large ligand. Any other, and NH3, is raised by the layer's spreading pressure times its van der Waals footprint, and if it's volatile by at most its binding. Any attraction in DFT's layers is left out, unless single atoms gather into islands. A gas with a calculated vapour pressure counts as volatile above 1e-4 Pa, a sharp switch that can itself start or stop the growth. Only this cycle's own layers lend their curves, so another cycle on this face may crowd the same fragment differently. A molecule that may lie on top of the layer takes almost no room, so one that evaporates slowly can pile up past a layer. A metal complex's saddle is raised as its reactants are, and any other by the mean of its two sides. There are no hydrogen bonds between unlike species, so NH3 and H2O are hindered too much. In 5678 of our rev-vdW-DF2 calculations of a fragment or a saddle in a layer of another, made after this rule was chosen, the mean rise was 0.52 eV, and 0.80 eV by this rule, whose mean error was 0.50 eV (77% of the rises' mean size). 40% of those layers were of O, CO, Cl or F, and 75% on pure metals. A full layer can jam, since a step's products need their whole size in it, which can give a false lack of growth. Growth can be very sensitive to those sizes: making one residue 7% smaller cut one cycle's a hundredfold, and giving fragments that differ only in H their own sizes, in place of one, moved some onsets by over 200 K, in several functionals alike. The model also assumes that H crowds only H, that bare metal atoms crowd only each other, that a co-reactant's own O, N, halogen, Si, B, Al or Zn species crowd only each other (but for O beside a halide or oxide precursor), and that all the rest crowd each other. In DFT's layers those groups do crowd each other. The assumption stands in for a real layer's defects and for reactions on top of it, so the groups' amounts can add up to more than a real face holds. One further run has a single group. Where a layer was calculated in two cells, and its lone fragment binds more strongly in the wider one than in the narrower, that gain is left out, as is any smaller repulsion. Once off its Al, the alane's amine is crowded with the precursor's residues, on its own layer's curve, but is raised by at most its binding."}, "checks_against_measurements": ["This model missed our pass mark against published processes (70% of each outcome right, and temperatures within 50 K, better than guessing their median and 75% in order). So did an earlier version, whose cases guided its changes. It ran at its own doses, on flat faces, and is fitted to no case, but wasn't built blind to any. Growth counted, self-limited or not, at any temperature that the paper tried, unless one foreign solid stayed favoured. The figures are rev-vdW-DF2's. Its new cases are too few for a pass. Of 6 processes that grew the metal, it grew it in 3, but all of those are just old cases with one more dose. In 6 that grew an oxide or a nitride, it grew no metal, but nothing else either. For 7 precursors, its temperatures of decomposition were a mean 219 K from the published ones (42% of the absolute temperature; +162 K with its sign), or 120 K (23%; +40 K) if their carbon can become graphite, against 85 K for guessing their median. Many of the published ones are only upper bounds, and one is disputed. On the old cases, which are no test of the changes, it grew the metal in 19 of the 24 that did (RPBE in 4, and rev-vdW-DF2 in 2 if every adsorbate crowds every other), and wrongly in 3 of the 11 that didn't. It was off by 78 K (16%; +58 K) in 18 lowest reported temperatures of growth, against 47 K for guessing, and by 267 K (50%; +255 K) in 8 of decomposition, or 126 K (24%; +37 K) with graphite, against 86 K. Temperatures outside 50 to 650 °C count as those ends, and without graphite 9 of the 15 precursors didn't decompose below 650 °C. Most of the processes that grew the metal burn the ligands of Ru, Rh or Ir, and none confirms the model's growth from a chloride, or of a silicide or an aluminide.", "Against the tabulated enthalpies of 26 whole reactions of 12 precursors (halides, carbonyls and RuO₄), for each molecule of precursor, the mean absolute error was 1.57 eV (47% of the mean size) in rev-vdW-DF2, 1.59 (47%) in r²SCAN+rVV10, 1.94 (57%) in optB88-vdW and 1.76 (52%) in RPBE. Every one was too far uphill in every method, so the methods' spread doesn't show this error. VASP repeated three of them in all but RPBE, and was a further 0.05 to 0.36 eV uphill (2% to 13% of the error). In rev-vdW-DF2, 93 differences between them of over 0.3 eV (5.1 on average) were 15% off, and 95% had the right sign. So rev-vdW-DF2 missed our pass mark (0.5 eV and 15%). For 3 that burn two precursors' ligands, the mean absolute error was 5.53 eV (8.9% of the mean size) in rev-vdW-DF2, 4.46 (7.1%) in r²SCAN+rVV10, 5.67 (9.1%) in optB88-vdW and 4.88 (7.8%) in RPBE. So rev-vdW-DF2 missed our pass mark (the same).", "Against 15 barriers of small molecules on Ru, Rh, Ir and NiAl, derived from measurements (three are those of functionals that match molecular beams, one of them RPBE), the mean absolute error was 0.41 eV (46% of the mean size) in rev-vdW-DF2, 0.50 (55%) in r²SCAN+rVV10, 0.35 (39%) in optB88-vdW and 0.16 (18%) in RPBE. On average rev-vdW-DF2 put the 7 from the gas 0.56 eV (77%) too low, the 5 splittings on the surface 0.29 eV (31%) too low and the 3 recombinations 0.28 eV (22%) too high. In rev-vdW-DF2, 29 differences between them of over 0.2 eV (0.87 on average) were 58% off, and 86% had the right sign. So rev-vdW-DF2 missed our pass mark (0.2 eV and 25%, with differences under 50% off and 85% right in sign). RPBE met it. Trends between faces are barely tested. No measured case had a halogen, a precursor or a large ligand, or was on Mo or a silicide.", "Against 9 binding energies of H, O and small molecules on Ru, Rh and Ir, derived from measurements, the mean absolute error was 0.33 eV (29% of the mean size) in rev-vdW-DF2, 0.49 (43%) in r²SCAN+rVV10, 0.33 (29%) in optB88-vdW and 0.29 (25%) in RPBE. In rev-vdW-DF2, all of them were too strong. RPBE's error is mostly that of NH₃ and two alkanes, which it binds too weakly or not at all. In rev-vdW-DF2, 7 differences between them of over 0.2 eV (0.61 on average) were 25% off, and 100% had the right sign. So rev-vdW-DF2 missed our pass mark (0.2 eV and 25%, with differences under 50% off and 85% right in sign). Trends between faces are barely tested. No measured case had a halogen, a precursor or a large ligand, or was on Mo or a compound."], "this_network": {"fragments": 87, "steps": {"with a saddle": 134, "with no saddle on their lowest proposed path": 3}, "layers": 20}, "how_steps_are_given": "Each functional's list is the reaction energy and the barrier (electronic, in eV), and log10 of the rate constant per second at 200, 300 and 400 °C. All are for the bare face, and count from reactants that lie apart, so crowding changes them. A rate is the constant times each reactant's coverage, and a landing's is for one site at its dose's pressure. The bonds and the prefactor are rev-vdW-DF2's, and the prefactor goes with the electronic barrier at 300 °C. The lists of fastest steps rank only scissions, chosen transfers and desorption, and not additions or most other reverse steps, which may be faster.", "cycle": {"simulation": "rev-vdW-DF2's at 400 °C", "outcome": "the cycles deposit an excess of the co-reactant's metal, with solid AlN favoured; the co-reactant by itself, from the clean face, goes on depositing its own metal", "route": "A closed route for one unit of film, which doesn't run at any useful rate. It's pieced together from the commonest steps in any of that simulation's cycles, with a preference for taking up a co-reactant and for ordinary by-products.", "net": {"reaction": "Sc(acac)3(g) + 6 AlH3(N(CH3)3)(g) → Al3Sc(s) + 3 AlH2(acac)(g) + 6 N(CH3)3(g) + 6 H2(g)", "electronic energy, and free energy at 200, 300 and 400 °C with each gas at 1 bar, in eV": {"rev-vdW-DF2": [0.82, -4.45, -5.45, -6.47], "r²SCAN+rVV10": [1.13, -4.14, -5.15, -6.16], "optB88-vdW": [1.65, -3.62, -4.62, -5.64], "RPBE": [-0.49, -5.76, -6.77, -7.78]}, "agreement": "The functionals agree on the sign at 300 °C, where they differ by up to 2.15 eV, or 39% of its mean size.", "by_other_methods": {"about": "Enthalpy at 298 K, partly from measurement. The gases and the solid's free atoms are in each method, in Gaussians, with rev-vdW-DF2's vibrations. The atoms condense by their elements' measured enthalpies of sublimation (CRC Handbook, 2000), and a compound forms from its elements in rev-vdW-DF2. It has no spin–orbit coupling, whose lowering of a heavy atom would put deposition further downhill. No rate or simulation uses it. Against the tabulated enthalpies of 12 reductions of gaseous halides and oxides by H₂, the mean absolute error was 0.46 eV (20% of the mean size) in ωB97M-V, 0.55 (23%) in ωB97M(2) and 0.35 (15%) in CCSD(T). So ωB97M-V missed our pass mark (0.5 eV and 15%). On the 26 reactions by which the slabs' methods were checked, the mean absolute error was 0.72 eV (21% of the mean size) in ωB97M-V, 0.85 (25%) in ωB97M(2) and 0.32 (9.4%) in CCSD(T). On the 3 that burn ligands, the mean absolute error was 1.68 eV (2.7% of the mean size) in ωB97M-V, 1.68 (2.7%) in ωB97M(2) and 0.32 (2.1%) in CCSD(T) (on the 1 that gave a value). No scored case had Rh or Ir.", "enthalpy_at_25_°C_eV": {"ωB97M-V": 1.32, "ωB97M(2)": 1.58}}}, "doses": [{"dose": "Sc(acac)3", "sum": "3 Al(s) + Sc(acac)3(g) + 3 Al* → Al3Sc(s) + 3 Al(acac)*", "steps": [{"step": "Sc(acac)3(g) → Sc(acac)3*", "rev-vdW-DF2": [-2.92, 0.0, 3.6, 3.6, 3.6], "r²SCAN+rVV10": [-3.1, 0.0, 3.6, 3.6, 3.6], "optB88-vdW": [-3.14, 0.0, 3.6, 3.6, 3.6], "RPBE": [0.71, 0.71, -13.2, -11.9, -10.9]}, {"step": "Sc(acac)3* → Sc(acac)2* + acac*", "note": "Its top is the highest of several saddles.", "rev-vdW-DF2": [0.02, 0.54, 7.2, 8.2, 8.9], "r²SCAN+rVV10": [0.1, 0.72, 5.4, 6.7, 7.6], "optB88-vdW": [0.08, 0.58, 6.9, 7.9, 8.7], "RPBE": [0.12, 0.24, 10.4, 10.9, 11.2], "bonds_at_the_saddle": "Sc–O 3.33 Å", "log10_prefactor": 13.0}, {"step": "Sc(acac)2* → Sc(acac)* + acac*", "rev-vdW-DF2": [0.62, 0.76, 5.5, 7.0, 8.0], "r²SCAN+rVV10": [0.66, 0.83, 4.8, 6.4, 7.5], "optB88-vdW": [0.67, 0.76, 5.5, 7.0, 8.0], "RPBE": [-0.34, 0.06, 13.0, 13.1, 13.1], "bonds_at_the_saddle": "Sc–C 3.26 Å", "log10_prefactor": 13.7}, {"step": "Sc(acac)* → Sc* + acac*", "rev-vdW-DF2": [1.34, 1.82, -6.4, -3.1, -0.8], "r²SCAN+rVV10": [1.44, 2.01, -8.4, -4.8, -2.2], "optB88-vdW": [1.34, 1.81, -6.2, -3.0, -0.6], "RPBE": [1.9, 2.52, -13.9, -9.2, -6.0], "bonds_at_the_saddle": "Sc–C 3.76 Å", "log10_prefactor": 12.9}, {"step": "Al(s) → Al*", "times": "3", "reaction_energy_eV": {"rev-vdW-DF2": 0.05, "r²SCAN+rVV10": 0.04, "optB88-vdW": -0.02, "RPBE": 0.1}}, {"step": "Al* + acac* → Al(acac)*", "times": "3", "note": "Its top is the highest of several saddles.", "rev-vdW-DF2": [0.1, 0.86, 3.0, 4.5, 5.6], "r²SCAN+rVV10": [0.09, 1.14, 0.0, 2.1, 3.5], "optB88-vdW": [0.13, 0.85, 3.1, 4.6, 5.7], "RPBE": [-0.4, 1.3, -1.6, 0.7, 2.4], "bonds_at_the_saddle": "Al–C 3.24 Å", "log10_prefactor": 12.1}, {"step": "Sc* → Sc(s)", "reaction_energy_eV": {"rev-vdW-DF2": -0.43, "r²SCAN+rVV10": -0.4, "optB88-vdW": -0.45, "RPBE": -0.41}}, {"step": "Sc(s) + Al* → ScAl(s)", "reaction_energy_eV": {"rev-vdW-DF2": -1.0, "r²SCAN+rVV10": -1.02, "optB88-vdW": -0.94, "RPBE": -0.97}}, {"step": "1/2 ScAl(s) + Al* → 1/2 Al3Sc(s)", "times": "2", "reaction_energy_eV": {"rev-vdW-DF2": -0.53, "r²SCAN+rVV10": -0.54, "optB88-vdW": -0.47, "RPBE": -0.54}}]}, {"dose": "AlH3(N(CH3)3)", "sum": "6 AlH3(N(CH3)3)(g) + 3 Al(acac)* → 3 Al(s) + 3 AlH2(acac)(g) + 3 Al* + 6 N(CH3)3(g) + 6 H2(g)", "steps": [{"step": "AlH3(N(CH3)3)(g) → AlH3(N(CH3)3)*", "times": "6", "rev-vdW-DF2": [-1.5, 0.0, 4.9, 4.9, 4.9], "r²SCAN+rVV10": [-1.63, 0.0, 4.9, 4.9, 4.9], "optB88-vdW": [-1.5, 0.0, 4.9, 4.9, 4.9], "RPBE": [-0.69, 0.0, 4.9, 4.9, 4.9]}, {"step": "AlH3(N(CH3)3)* → AlH2(N(CH3)3)* + H*", "times": "6", "note": "Its lowest proposed path had no saddle. Any further barrier is the height of a pose on that path over the lowest one.", "rev-vdW-DF2": [-0.47, 0.0, 13.0, 13.1, 13.1], "r²SCAN+rVV10": [-0.5, 0.0, 13.0, 13.1, 13.1], "optB88-vdW": [-0.45, 0.0, 13.0, 13.1, 13.1], "RPBE": [-0.44, 0.0, 13.0, 13.1, 13.1], "log10_prefactor": 13.1}, {"step": "AlH2(N(CH3)3)* → AlH(N(CH3)3)* + H*", "times": "6", "rev-vdW-DF2": [-0.03, 0.39, 9.3, 10.0, 10.4], "r²SCAN+rVV10": [-0.12, 0.34, 9.9, 10.5, 10.8], "optB88-vdW": [0.01, 0.45, 8.8, 9.5, 10.0], "RPBE": [0.03, 0.42, 9.1, 9.8, 10.3], "bonds_at_the_saddle": "Al–H 1.98 Å", "log10_prefactor": 13.4}, {"step": "AlH(N(CH3)3)* → AlH* + N(CH3)3*", "times": "6", "rev-vdW-DF2": [0.01, 0.58, 7.8, 8.8, 9.5], "r²SCAN+rVV10": [-0.01, 0.62, 7.4, 8.5, 9.2], "optB88-vdW": [-0.02, 0.54, 8.2, 9.2, 9.8], "RPBE": [0.07, 0.4, 9.7, 10.4, 10.8], "bonds_at_the_saddle": "Al–N 3.19 Å", "log10_prefactor": 13.9}, {"step": "N(CH3)3* → N(CH3)3(g)", "times": "6", "rev-vdW-DF2": [1.02, 1.02, 6.6, 8.2, 9.4], "r²SCAN+rVV10": [1.1, 1.1, 5.8, 7.6, 8.8], "optB88-vdW": [1.09, 1.09, 5.9, 7.6, 8.9], "RPBE": [0.22, 0.22, 13.0, 13.1, 13.1], "log10_prefactor": 17.2}, {"step": "AlH* → Al* + H*", "times": "6", "rev-vdW-DF2": [-0.26, 0.33, 9.8, 10.3, 10.7], "r²SCAN+rVV10": [-0.28, 0.41, 8.9, 9.6, 10.1], "optB88-vdW": [-0.23, 0.36, 9.4, 10.0, 10.5], "RPBE": [-0.19, 0.42, 8.9, 9.6, 10.1], "bonds_at_the_saddle": "Al–H 2.21 Å", "log10_prefactor": 13.2}, {"step": "Al(acac)* + H* → AlH(acac)*", "times": "3", "rev-vdW-DF2": [0.01, 0.37, 8.7, 9.4, 9.8], "r²SCAN+rVV10": [0.07, 0.4, 8.4, 9.2, 9.6], "optB88-vdW": [-0.02, 0.37, 8.7, 9.4, 9.8], "RPBE": [0.03, 0.37, 8.7, 9.4, 9.9], "bonds_at_the_saddle": "Al–H 1.85 Å", "log10_prefactor": 12.6}, {"step": "AlH(acac)* + H* → AlH2(acac)*", "times": "3", "rev-vdW-DF2": [0.26, 0.53, 6.3, 7.2, 7.8], "r²SCAN+rVV10": [0.33, 0.55, 6.2, 7.1, 7.7], "optB88-vdW": [0.2, 0.5, 6.6, 7.5, 8.1], "RPBE": [1.15, 1.2, -0.9, 1.3, 2.8], "bonds_at_the_saddle": "Al–H 1.96 Å", "log10_prefactor": 11.9}, {"step": "AlH2(acac)* → AlH2(acac)(g)", "times": "3", "rev-vdW-DF2": [1.77, 1.77, 0.8, 4.0, 6.3], "r²SCAN+rVV10": [1.88, 1.88, -0.4, 3.1, 5.5], "optB88-vdW": [1.84, 1.84, 0.0, 3.4, 5.8], "RPBE": [-0.1, 0.0, 13.0, 13.1, 13.1], "log10_prefactor": 19.6}, {"step": "2 H* → H2*", "times": "6", "note": "Its top is the highest of several saddles.", "rev-vdW-DF2": [0.59, 1.05, 2.3, 4.3, 5.6], "r²SCAN+rVV10": [0.71, 1.14, 1.3, 3.5, 4.9], "optB88-vdW": [0.6, 1.1, 1.8, 3.8, 5.2], "RPBE": [0.52, 1.03, 2.5, 4.4, 5.8], "bonds_at_the_saddle": "H–H 1.01 Å", "log10_prefactor": 13.5}, {"step": "H2* → H2(g)", "times": "6", "rev-vdW-DF2": [0.28, 0.28, 11.8, 12.1, 12.3], "r²SCAN+rVV10": [0.3, 0.3, 11.5, 11.9, 12.2], "optB88-vdW": [0.27, 0.27, 11.9, 12.2, 12.4], "RPBE": [0.09, 0.09, 13.0, 13.1, 13.1], "log10_prefactor": 14.6}, {"step": "Al* → Al(s)", "times": "3", "reaction_energy_eV": {"rev-vdW-DF2": -0.05, "r²SCAN+rVV10": -0.04, "optB88-vdW": 0.02, "RPBE": -0.1}}]}]}, "competing_reactions": {"fastest_steps_of_each_reactant_and_ligand": {"Sc(acac)3*": [{"step": "Sc(acac)3* → Sc(acac)2* + acac*", "values": "as above"}, {"step": "Sc(acac)3* → Sc(CH3C(O)CHC(CH2)O)(acac)2* + H*", "rev-vdW-DF2": [-0.19, 0.7, 5.9, 6.9, 7.6], "r²SCAN+rVV10": [-0.2, 0.69, 6.0, 7.0, 7.7], "optB88-vdW": [-0.16, 0.7, 5.8, 6.8, 7.6], "RPBE": [0.25, 1.12, 1.3, 3.1, 4.4], "bonds_at_the_saddle": "C–H 1.56 Å", "log10_prefactor": 13.0}, {"step": "Sc(acac)3* → Sc(acac)3(g)", "rev-vdW-DF2": [2.92, 2.92, -8.9, -3.4, 0.4], "r²SCAN+rVV10": [3.1, 3.1, -10.8, -5.0, -1.0], "optB88-vdW": [3.14, 3.14, -11.2, -5.3, -1.2], "RPBE": [-0.71, 0.0, 13.0, 13.1, 13.1], "log10_prefactor": 22.3}], "AlH3(N(CH3)3)*": [{"step": "AlH3(N(CH3)3)* → AlH2(N(CH3)3)* + H*", "values": "as above"}, {"step": "AlH3(N(CH3)3)* → AlH3* + N(CH3)3*", "rev-vdW-DF2": [-0.04, 0.65, 7.0, 8.2, 9.0], "r²SCAN+rVV10": [-0.02, 0.76, 5.9, 7.2, 8.2], "optB88-vdW": [-0.02, 0.63, 7.3, 8.4, 9.2], "RPBE": [0.14, 0.52, 8.5, 9.4, 10.0], "bonds_at_the_saddle": "Al–N 3.50 Å", "log10_prefactor": 13.9}, {"step": "AlH3(N(CH3)3)* → AlH3(N(CH3)3)(g)", "rev-vdW-DF2": [1.5, 1.5, 1.8, 4.4, 6.2], "r²SCAN+rVV10": [1.63, 1.63, 0.4, 3.3, 5.3], "optB88-vdW": [1.5, 1.5, 1.8, 4.4, 6.2], "RPBE": [0.69, 0.69, 10.4, 11.5, 12.2], "log10_prefactor": 17.6}], "acac*": [{"step": "acac* → CH3CCHC(CH3)O* + O*", "rev-vdW-DF2": [-1.69, 0.28, 9.7, 10.2, 10.5], "r²SCAN+rVV10": [-1.82, 0.28, 9.8, 10.2, 10.5], "optB88-vdW": [-1.75, 0.25, 10.0, 10.4, 10.7], "RPBE": [-1.32, 0.64, 5.9, 7.0, 7.8], "bonds_at_the_saddle": "C–O 1.76 Å", "log10_prefactor": 12.6}, {"step": "acac* → CH3C(O)CHC(CH2)O* + H*", "rev-vdW-DF2": [-0.06, 0.77, 5.8, 7.0, 7.8], "r²SCAN+rVV10": [-0.15, 0.78, 5.7, 6.9, 7.7], "optB88-vdW": [-0.1, 0.81, 5.5, 6.7, 7.5], "RPBE": [0.2, 1.09, 2.4, 4.2, 5.4], "bonds_at_the_saddle": "C–H 1.53 Å", "log10_prefactor": 13.8}], "N(CH3)3*": [{"step": "N(CH3)3* → N(CH3)3(g)", "values": "as above"}, {"step": "N(CH3)3* → CH3N(CH2)CH3* + H*", "rev-vdW-DF2": [-0.01, 1.23, 1.7, 3.7, 5.1], "r²SCAN+rVV10": [-0.04, 1.33, 0.7, 2.8, 4.4], "optB88-vdW": [0.0, 1.29, 1.1, 3.2, 4.7], "RPBE": [0.23, 1.42, -0.2, 2.1, 3.7], "bonds_at_the_saddle": "C–H 1.65 Å", "log10_prefactor": 14.6}]}, "the_precursor_alone": {"about": "One dose and purge of the precursor on the clean face at 400 °C, in rev-vdW-DF2's simulation.", "gases_given_off_less_taken_up_per_nm2": {"H2(g)": 6.0, "Sc(acac)3(g)": -0.8, "CH3CCH(g)": 0.45, "C2H2(g)": 0.23, "CH3C(O)CHCCH2(g)": 0.0056}, "left_on_each_nm2": {"O*": 4.0, "C2*": 3.9, "C*": 0.48, "Sc(acac)*": 0.26, "Al*": 0.13, "Al(acac)*": 0.077}, "one_of_its_routes": "Sc(acac)3(g) → Sc(acac)* + 2 CH3CCH(g) + 3 H2(g) + 2 C2* + 4 O*", "steps": [{"step": "Sc(acac)3(g) → Sc(acac)3*", "values": "as above"}, {"step": "Sc(acac)3* → Sc(acac)2* + acac*", "values": "as above"}, {"step": "Sc(acac)2* → Sc(acac)* + acac*", "values": "as above"}, {"step": "acac* → CH3CCHC(CH3)O* + O*", "times": "2", "values": "as above"}, {"step": "CH3CCHC(CH3)O* → CH3CCHCCH3* + O*", "times": "2", "rev-vdW-DF2": [-1.7, 0.58, 7.4, 8.4, 9.1], "r²SCAN+rVV10": [-1.81, 0.58, 7.4, 8.4, 9.1], "optB88-vdW": [-1.76, 0.55, 7.7, 8.7, 9.3], "RPBE": [-1.49, 0.68, 6.3, 7.5, 8.4], "bonds_at_the_saddle": "C–O 1.81 Å", "log10_prefactor": 13.5}, {"step": "CH3CCHCCH3* → CH3CCHCCH2* + H*", "times": "2", "rev-vdW-DF2": [0.43, 0.95, 4.1, 5.6, 6.7], "r²SCAN+rVV10": [0.46, 1.02, 3.3, 4.9, 6.1], "optB88-vdW": [0.4, 0.95, 4.0, 5.6, 6.6], "RPBE": [0.52, 1.03, 3.2, 4.9, 6.1], "bonds_at_the_saddle": "C–H 1.73 Å", "log10_prefactor": 13.9}, {"step": "CH3CCHCCH2* → CH2CCHCCH2* + H*", "times": "2", "rev-vdW-DF2": [0.25, 0.86, 5.3, 6.6, 7.6], "r²SCAN+rVV10": [0.2, 0.91, 4.8, 6.2, 7.2], "optB88-vdW": [0.24, 0.88, 5.0, 6.4, 7.4], "RPBE": [0.31, 0.92, 4.6, 6.1, 7.1], "bonds_at_the_saddle": "C–H 1.65 Å", "log10_prefactor": 14.2}, {"step": "CH2CCHCCH2* → CH2CCH* + CH2C*", "times": "2", "rev-vdW-DF2": [0.2, 1.09, 2.6, 4.6, 5.9], "r²SCAN+rVV10": [0.21, 1.2, 1.5, 3.7, 5.2], "optB88-vdW": [0.11, 1.05, 3.1, 5.0, 6.3], "RPBE": [0.19, 1.18, 1.8, 3.9, 5.3], "bonds_at_the_saddle": "C–C 2.13 Å", "log10_prefactor": 14.2}, {"step": "CH2C* → CHC* + H*", "times": "2", "rev-vdW-DF2": [0.2, 1.01, 3.8, 5.5, 6.6], "r²SCAN+rVV10": [0.03, 1.01, 3.8, 5.4, 6.6], "optB88-vdW": [0.19, 1.06, 3.3, 5.0, 6.2], "RPBE": [0.46, 1.13, 2.6, 4.4, 5.7], "bonds_at_the_saddle": "C–H 1.57 Å", "log10_prefactor": 14.4}, {"step": "CHC* → C2* + H*", "times": "2", "rev-vdW-DF2": [-0.21, 0.88, 5.0, 6.4, 7.5], "r²SCAN+rVV10": [-0.19, 1.01, 3.7, 5.4, 6.5], "optB88-vdW": [-0.26, 0.89, 4.9, 6.4, 7.4], "RPBE": [-0.07, 0.99, 3.9, 5.5, 6.7], "bonds_at_the_saddle": "C–H 1.58 Å", "log10_prefactor": 14.2}, {"step": "CH2CCH* + H* → CH3CCH*", "times": "2", "rev-vdW-DF2": [-0.27, 0.73, 5.5, 6.9, 7.8], "r²SCAN+rVV10": [-0.25, 0.82, 4.6, 6.1, 7.2], "optB88-vdW": [-0.28, 0.76, 5.2, 6.6, 7.6], "RPBE": [-0.5, 0.7, 5.8, 7.1, 8.0], "bonds_at_the_saddle": "C–H 1.71 Å", "log10_prefactor": 13.3}, {"step": "CH3CCH* → CH3CCH(g)", "times": "2", "rev-vdW-DF2": [2.22, 2.22, -5.9, -1.9, 0.8], "r²SCAN+rVV10": [2.37, 2.37, -7.5, -3.2, -0.3], "optB88-vdW": [2.24, 2.24, -6.1, -2.1, 0.7], "RPBE": [1.42, 1.42, 2.5, 5.1, 6.8], "log10_prefactor": 17.6}, {"step": "2 H* → H2*", "times": "3", "values": "as above"}, {"step": "H2* → H2(g)", "times": "3", "values": "as above"}]}, "by_thermodynamics": {"about": "Each reactant's most favourable overall reaction by itself or with the film, whatever its rate, among the calculated solids and this network's gases, by rev-vdW-DF2's free energy at 300 °C.", "Sc(acac)3": {"reaction": "20/3 Al3Sc(s) + Sc(acac)3(g) → 5 Al4C3(s) + 2 Sc2O3(s) + 11/3 ScH2(s) + 41/6 H2(g)", "electronic energy, and free energy at 200, 300 and 400 °C with each gas at 1 bar, in eV": {"rev-vdW-DF2": [-19.54, -23.54, -23.83, -24.15], "r²SCAN+rVV10": [-22.09, -26.09, -26.38, -26.7], "optB88-vdW": [-23.13, -27.12, -27.42, -27.74], "RPBE": [-10.64, -14.64, -14.93, -15.25]}, "agreement": "The functionals agree on the sign at 300 °C, where they differ by up to 12.49 eV, or 54% of its mean size."}, "AlH3(N(CH3)3)": {"reaction": "Al3Sc(s) + AlH3(N(CH3)3)(g) → Al4C3(s) + ScN(s) + 6 H2(g)", "electronic energy, and free energy at 200, 300 and 400 °C with each gas at 1 bar, in eV": {"rev-vdW-DF2": [-2.34, -5.94, -6.46, -7.01], "r²SCAN+rVV10": [-2.58, -6.18, -6.71, -7.25], "optB88-vdW": [-2.86, -6.46, -6.99, -7.53], "RPBE": [-0.95, -4.55, -5.07, -5.62]}, "agreement": "The functionals agree on the sign at 300 °C, where they differ by up to 1.92 eV, or 30% of its mean size."}}, "decomposition_in_the_gas": {"method": "Single points in Gaussian bases in our DFT code, on PBE0-D3(BJ) structures, for the single steps that a search with the learned potential OrbMol-v2 found likeliest. Saddles have transition-state theory's rates, and bonds that break without one a ceiling, from rejoining at every collision. The rates are for 10 Pa of the vapour in 100 Pa of N2, and are forward ones alone, so less is lost where the products rejoin. Surfaces, chains and routes of several steps aren't counted, and can be far faster. Against 5 measured rates of silanes' and aluminium alkyls' eliminations at high pressure, the rates were off by a mean factor of 18.1 in ωB97M-V, 19.8 in PBE0-D3(BJ) and 86.0 in r²SCAN-D4. As free-energy barriers, in ωB97M-V, 8 differences between them of over 0.2 eV (0.68 on average) were 29% off, and 100% had the right sign. So ωB97M-V missed our pass mark (tenfold, with differences under 50% off and 85% right in sign). No transition metal's rate was checked, nor the slowing at low pressure. These rates aren't in the simulation.", "Sc(acac)3": {"fastest_at_400_°C": "Sc(acac)3 → Sc(CH3C(O)CHC(CH2)O)(acac) + Hacac", "log10 of a ceiling on the calculated channels' forward rate per second at 200, 300 and 400 °C": {"ωB97M-V": [-12.7, -7.0, -3.0], "PBE0-D3(BJ)": [-10.7, -5.3, -1.6], "r²SCAN-D4": [-11.4, -6.0, -2.1], "ωB97M(2)": [-13.0, -7.3, -3.2]}}, "AlH3(N(CH3)3)": {"fastest_at_400_°C": "AlH3(N(CH3)3) → AlH3 + N(CH3)3", "log10 of a ceiling on the calculated channels' forward rate per second at 200, 300 and 400 °C": {"ωB97M-V": [2.3, 4.2, 5.3], "PBE0-D3(BJ)": [2.3, 4.2, 5.3], "r²SCAN-D4": [2.0, 4.1, 5.2], "ωB97M(2)": [2.2, 4.2, 5.3], "CCSD(T)": [2.1, 4.1, 5.3]}}}}, "simulated_growth": {"about": "Simulated every 25 °C. Growth is the metal's atoms a nm² in the last cycle, and counts from 0.15. It's unlimited, as in chemical vapour deposition, if it's over 30 or if a dose of the precursor by itself still deposits over a quarter as much after 200 to 1,900 s of it, on the shared steps, which lack any traps or routes that this cycle's add. That deposit may then still be changing, by tenfold or more. What one reactant deposits otherwise is named at about that share, and etching is a net loss of the metal. Such rates assume an endless supply of gas. Self-limited growth needn't be saturated, since the cycle may clear the residues that stop a reactant by itself. A window is where growth is self-limited, the metal's share of the deposit is within 9 at.% of the film's, the precursor doesn't go on depositing with its residues, and no foreign solid is named. One is named only if it's favoured at the end of every dose (in unlimited growth, of the precursor's), among the elements and the incomplete set of compounds, nearly all binary, that were calculated. The face also has to hold over one atom a nm² of each of its foreign elements, even if only in whole ligands, so a solid may be favoured within a window too. Of several, the one that gains most for each of its atoms is named, though another may be more stable. All four functionals put every checked deposition from a halide, a carbonyl or RuO4 too far uphill, by about half of its enthalpy's mean size, so a lack of growth, or etching, may be false even where they agree.", "doubt": "The precursor's carbon has no sink in the model's main runs, so any that stays shuts the face, and limits the growth by assumption. A lack of deposition by the precursor alone, or a window's upper end, is therefore no sign that it's stable. In the other limit, if its carbon can also become graphite with no barrier, which may be too easy, the precursor alone still stops up to 650 °C in rev-vdW-DF2. Other residues, or fragments that don't reach bare C, can still shut the face, so that is no sign of stability either. Near or below the simulated amounts of N* and O*, DFT's layers rebuild the face or react, so their saturation is unsure, and a real face may go on reacting.", "rev-vdW-DF2": {"outcomes": {"50 to 250 °C": "the cycles deposit an excess of the co-reactant's metal, with solid Al2O3 favoured; the co-reactant by itself, from the clean face, goes on depositing its own metal", "275 to 300 °C": "the cycles deposit an excess of the co-reactant's metal, with solid AlN favoured", "325 to 650 °C": "the cycles deposit an excess of the co-reactant's metal, with solid AlN favoured; the co-reactant by itself, from the clean face, goes on depositing its own metal"}, "°C": [100, 150, 200, 250, 300, 350, 400], "Sc in a cycle": [0, 0, 0, 0, 0.0067, 0, 0], "Al in a cycle": [230000, 2000000, 9100000, 12000000, 12000000, 34000, 210000], "Sc from the precursor alone, with no sink for its carbon": [0, 0, 0, 0, 0, 0, 0], "Sc from the precursor alone, if its residues can form solids, and its carbon graphite, with no barrier": [0, 0, 0, 0, 0, 0.016, 0.012], "atoms from AlH3(N(CH3)3) alone, in one dose after a long exposure of the clean face": [230000, 2000000, 9000000, 8400000, 0, 99, 6300], "still_changing_in_the_last_cycle": "325 to 575 °C", "C left in broken ligands by its first dose": [8.2, 8.1, 6.8, 6.8, 6.9, 7.2, 8.4]}, "r²SCAN+rVV10": {"outcomes": {"50 to 300 °C": "the cycles deposit an excess of the co-reactant's metal, with solid Al2O3 favoured; the co-reactant by itself, from the clean face, goes on depositing its own metal", "325 to 650 °C": "the cycles deposit an excess of the co-reactant's metal, with solid AlN favoured; the co-reactant by itself, from the clean face, goes on depositing its own metal"}, "°C": [100, 150, 200, 250, 300, 350, 400], "Sc in a cycle": [0, 0, 0, 0, 0, 0.0052, 0], "Al in a cycle": [64000, 690000, 4200000, 12000000, 12000000, 11000000, 26000], "Sc from the precursor alone, with no sink for its carbon": [0, 0, 0, 0, 0, 0, 0.0094], "Sc from the precursor alone, if its residues can form solids, and its carbon graphite, with no barrier": [0, 0, 0, 0, 0, 0, 0.017], "atoms from AlH3(N(CH3)3) alone, in one dose after a long exposure of the clean face": [64000, 690000, 4200000, 12000000, 29, 13, 27], "still_changing_in_the_last_cycle": "375 to 650 °C", "C left in broken ligands by its first dose": [8.2, 8.1, 7.8, 6.7, 6.7, 6.8, 7.1]}, "optB88-vdW": {"outcomes": {"50 to 225 °C": "the cycles deposit an excess of the co-reactant's metal, with solid Al2O3 favoured; the co-reactant by itself, from the clean face, goes on depositing its own metal", "250 to 275 °C": "the cycles deposit an excess of the co-reactant's metal, with solid Al2O3 favoured", "300 to 350 °C": "the cycles deposit an excess of the co-reactant's metal, with solid AlN favoured", "375 to 650 °C": "the cycles deposit an excess of the co-reactant's metal, with solid AlN favoured; the co-reactant by itself, from the clean face, goes on depositing its own metal"}, "°C": [100, 150, 200, 250, 300, 350, 400], "Sc in a cycle": [0, 0, 0, 0, 0.0079, 0, 0], "Al in a cycle": [29000, 300000, 1800000, 6600000, 12000000, 79000, 44000], "Sc from the precursor alone, with no sink for its carbon": [0, 0, 0, 0, 0, 0, 0], "Sc from the precursor alone, if its residues can form solids, and its carbon graphite, with no barrier": [0, 0, 0, 0, 0, 0.019, 0.0071], "atoms from AlH3(N(CH3)3) alone, in one dose after a long exposure of the clean face": [29000, 300000, 1800000, 0, 0, 0, 11], "still_changing_in_the_last_cycle": "350 to 400 and 450 to 650 °C", "C left in broken ligands by its first dose": [8.3, 8.0, 6.9, 6.9, 6.8, 7.2, 8.8]}, "RPBE": {"outcomes": {"50 to 650 °C": "the cycles deposit an excess of the co-reactant's metal; the co-reactant by itself, from the clean face, goes on depositing its own metal"}, "°C": [100, 150, 200, 250, 300, 350, 400], "Sc in a cycle": [0, 0, 0, 0, 0, 0, 0], "Al in a cycle": [19000, 180000, 1100000, 3800000, 7800000, 9500000, 9100000], "Sc from the precursor alone, with no sink for its carbon": [0, 0, 0, 0, 0, 0, 0], "Sc from the precursor alone, if its residues can form solids, and its carbon graphite, with no barrier": [0, 0, 0, 0, 0, 0, 0], "atoms from AlH3(N(CH3)3) alone, in one dose after a long exposure of the clean face": [19000, 180000, 1100000, 3800000, 7800000, 9500000, 9100000], "C left in broken ligands by its first dose": [0, 0, 0, 0, 0, 0, 0]}, "rev-vdW-DF2, if every adsorbate crowds every other": {"50 to 150 °C": "the cycles deposit an excess of the co-reactant's metal, with solid Al2O3 favoured; the co-reactant by itself, from the clean face, goes on depositing its own metal", "175 to 300 °C": "the cycles deposit an excess of the co-reactant's metal, with solid C favoured; the co-reactant by itself, from the clean face, goes on depositing its own metal", "325 to 550 °C": "the cycles deposit an excess of the co-reactant's metal, with solid Al2O3 favoured; the co-reactant by itself, from the clean face, goes on depositing its own metal", "575 to 625 °C": "the cycles deposit an excess of the co-reactant's metal, with solid AlN favoured; the co-reactant by itself, from the clean face, goes on depositing its own metal", "650 °C": "the cycles deposit an excess of the co-reactant's metal, with solid Al2O3 favoured; the co-reactant by itself, from the clean face, goes on depositing its own metal"}}, "one_simulated_cycle": {"about": "Cycle 100 of rev-vdW-DF2's simulation at 400 °C, on each nm². Only the largest amounts are given.", "doses": [{"dose": "Sc(acac)3", "gases_given_off_less_taken_up": {}, "left_after_its_purge": {"N*": 16, "O*": 14, "Al*": 14}, "change_in_solids": {}}, {"dose": "AlH3(N(CH3)3)", "gases_given_off_less_taken_up": {"H2(g)": 310000, "AlH3(N(CH3)3)(g)": -210000, "N(CH3)3(g)": 210000}, "left_after_its_purge": {"N*": 16, "O*": 14, "Al*": 14}, "change_in_solids": {"Al(s)": 210000}}]}, "simulated_window_up_to_400_°C": {"rev-vdW-DF2": "none", "r²SCAN+rVV10": "none", "optB88-vdW": "none", "RPBE": "none", "agreement": "No functional has one.", "rev-vdW-DF2, if every adsorbate crowds every other": "none"}}